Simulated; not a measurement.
{"formula": "Sr2YTaO6", "space_group": "P2_1/c", "property": "relaxed structure and ground state", "method": {"name": "BLYP", "program": "dft", "in_general": "The crystal is relaxed with density functional theory in a plane-wave PAW code, using BLYP, a GGA functional, with spin. DFT starts from a learned potential's guess (PET-MAD or PET-OMat) where that lies near the starting structure, and from the starting structure too where the guess goes far. A few collinear magnetic orders are tried wherever a moment survives, and the relaxation keeps the starting symmetry unless such an order lowers it. All this is at 0 K, for perfectly ordered crystals, without zero-point energy, spin–orbit coupling, a Hubbard U or long-range dispersion forces."}, "structure": {"cell": {"a": 5.89, "b": 5.984, "c": 10.225, "beta": 124.99}, "sites": [["Sr", "4e", 0.258, 0.0369, 0.7494], ["Y", "2a", 0, 0, 0], ["Ta", "2d", 0.5, 0, 0.5], ["O", "4e", 0.1836, 0.0254, 0.2657], ["O", "4e", 0.2679, 0.6972, 0.0414], ["O", "4e", 0.3513, 0.2263, 0.0457]], "relaxed_in": "BLYP", "starting_structure": "a measured one from the Crystallography Open Database", "before_relaxation": {"space_group": "P2_1/c", "cell": {"a": 5.812, "b": 5.859, "c": 10.075, "beta": 125.08}, "sites": [["Sr", "4e", 0.2557, 0.0295, 0.7497], ["Y", "2a", 0, 0, 0], ["Ta", "2d", 0.5, 0, 0.5], ["O", "4e", 0.1883, 0.0196, 0.2635], ["O", "4e", 0.2658, 0.6984, 0.0384], ["O", "4e", 0.3441, 0.2259, 0.041]]}}, "values": {"volume_Å3_per_atom": 14.76, "density_g_per_cm3": 6.09, "formation_energy_eV_per_atom": -3.342, "band_gap_eV": 3.86, "least_direct_gap_eV": 3.89, "magnetic_order": "none"}, "measured": ["Measured at 293 K: a = 5.812 Å, b = 5.859 Å, c = 10.075 Å and β = 125.08° (Howard et al., Acta Crystallographica B, 2005; COD 2100266). The relaxed volume is 5.2% larger. In the measured cell, the relaxed fractional coordinates put every atom within 0.06 Å of its measured place."], "notes_on_the_results": {"notes": ["Relaxed Sr₂YTaO₆: space group P2_1/c, 20 atoms in the primitive cell, 14.76 Å³ per atom, 6.09 g/cm³", "Neighbours: Sr has 8 O at 2.54 to 2.98 Å [2 more O at 3.40 to 3.41 Å]. Y has 6 O (4 at 2.28 and 2 at 2.29 Å) [YO₆ octahedron]. Ta has 6 O at 2.03 Å [TaO₆ octahedron]. O1 has 1 Ta at 2.03 Å, 1 Y at 2.28 Å and 2 Sr at 2.54 and 2.68 Å. O2 has 1 Ta at 2.03 Å, 1 Y at 2.28 Å and 3 Sr (1 at 2.58, 1 at 2.84 and 1 at 2.97 Å). O3 has 1 Ta at 2.03 Å, 1 Y at 2.29 Å and 3 Sr (1 at 2.58, 1 at 2.82 and 1 at 2.98 Å). The shortest Sr–Y distance is 3.47 Å and Sr–Ta 3.48 Å.", "Formation energy: −3.342 eV per atom, from fcc Sr (space group Fm-3m), hcp Y (space group P6_3/mmc), bcc Ta (space group Im-3m) and O₂ molecules.", "Magnetism: no moments survive from a start with parallel spins.", "Band gap (BLYP): 3.86 eV, indirect, from a point near k = (0.15, 0, −0.3) to Γ. At their nearest, the two edges' k-points lie 0.20 Å⁻¹ apart. The least direct gap is 3.89 eV, at Γ. Here k is in the reciprocal axes of the conventional cell."]}, "run_times": {"this_calculation": ["BLYP single point, 2 runs (20 atoms): 19 s (36 k-points, spin-polarised) and 25 s (140 k-points) on 4 vCPUs (Intel Xeon).", "BLYP relaxation (20 atoms, 36 k-points, 6 steps): 19 s on 4 vCPUs (Intel Xeon).", "BLYP single point with band energies (20 atoms, 36 k-points, bands at 97 k-points): 12 s on 16 vCPUs (Intel Xeon).", "BLYP single point with band energies (20 atoms, 36 k-points, bands at 50 k-points): 26 s on 4 vCPUs (Intel Xeon).", "Together these used 9.1 vCPU-minutes."]}}